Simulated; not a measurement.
{"formula": "YAu6In2", "space_group": "C2/m", "property": "plasma frequency and Fermi velocity", "method": {"name": "r²SCAN", "program": "The DFT code and BoltzTraP2 26.3.1", "known_error": "In our tests on 28 metals, its plasma frequencies missed the measured ones by 13% in the median and were mostly too high, most of all in the magnets Fe and FeSn, at 1.7 and 2.6 times the measured."}, "notes": ["BoltzTraP2 interpolated the bands from 2444 irreducible k-points. The sums over the Fermi surface are at 300 K, without spin–orbit coupling. The plasma frequency is Drude's, unscreened. All electrons are taken to have one mean free path λ, which isn't calculated. Correlations that make electrons heavier are left out."], "values": {"plasma_frequency_eV": 4.81, "rms_fermi_velocity_1e5_m_per_s": 7.37, "resistivity_times_mean_free_path_1e-16_ohm_m2": 16.9, "lowest_plasma_frequency_eV": 4.44, "highest_plasma_frequency_eV": 5.06, "resistivity_times_mean_free_path_along_best_axis_1e-16_ohm_m2": 15.5, "resistivity_times_mean_free_path_along_worst_axis_1e-16_ohm_m2": 19.6}, "structure": {"cell": {"a": 5.215, "b": 15.314, "c": 5.109, "beta": 119.95}, "sites": [["Y", "2a", 0, 0, 0], ["Au", "4i", 0.3405, 0, 0.6718], ["Au", "8j", 0.1638, 0.3307, 0.8294], ["In", "4h", 0, 0.1603, 0.5]], "relaxed_in": "r²SCAN", "starting_structure": "a calculated one from the Alexandria database"}, "ground_state": {"method": "r²SCAN", "program": "dft", "energy_above_hull_meV_per_atom": 70, "magnetic_order": "none"}, "notes_on_the_results": {"notes": ["The plasma frequency is 5.06 eV at 7° from c, 4.92 at 7° from the normal to the bc plane and 4.44 along b, with a root mean square of 4.81. On their own k-mesh, these sums have 0.32 states per eV and atom at the Fermi level.", "The resistivity times λ is 15.5 × 10⁻¹⁶ Ω m² at 11° from a, 16.0 at 11° from the normal to the ab plane and 19.6 along b, with a harmonic mean of 16.9."]}, "run_times": {"this_property": ["r²SCAN single point with band energies, 9 runs (9 atoms, 280 k-points): from 13 s (bands at 320 k-points) to 55 s (bands at 950 k-points) on 16 vCPUs, summing to 4.7 min.", "BoltzTraP2, band interpolation and Boltzmann transport, 4 runs (9 atoms, 6 bands): from 6 s (136 irreducible k-points) to 36 s (2,444 irreducible k-points) on 4 vCPUs (AMD EPYC), summing to 60 s.", "Together these used 80 vCPU-minutes."]}}